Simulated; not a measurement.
{"formula": "AgNiPd2O6", "space_group": "C2/m", "property": "band gap", "method": {"name": "HSE06, without phonons or spin–orbit coupling", "program": "dft", "known_error": "In our tests on 44 magnetic insulators of 3d metals, HSE06 missed the measured gap, mostly an edge of absorption, by 0.7 eV on average, and was usually too wide."}, "notes": ["The least direct gap is taken within one spin.", "HSE06's band edges were sought on its k-mesh, at points where the ground state's bands lie at or near their edges, and where its own levels pointed to a narrower gap. So a place that symmetry doesn't fix is usually taken from those bands, and is only rough.", "HSE06 can hold up moments and open a false gap in a compound that is really a metal, as many with one d electron or a mixed valence are.", "Coordinates of k are in the reciprocal axes of the conventional cell.", "The remaining notes are on the crystal's structure and ground state.", "r²SCAN+U can choose the wrong magnetic order, or give one to a crystal that really has none."], "caution": "The crystal's structure or ground state is in some doubt; see the notes after the results.", "values": {"band_gap_eV": 1.41, "gap_type": "indirect", "valence_top_at": "near k = (0, 0.52, 0)", "conduction_bottom_at": "near k = (0.23, 1, 0.26)", "least_direct_gap_eV": 1.55, "least_direct_gap_at": "near k = (0.23, 1, 0.24)", "sizes_of_the_largest_moments_within_atomic_spheres_μB": {"Ni": 0.93}}, "structure": {"cell": {"a": 5.223, "b": 8.906, "c": 5.915, "beta": 106.85}, "sites": [["Ag", "2a", 0, 0, 0], ["Ni", "2d", 0, 0.5, 0.5], ["Pd", "4h", 0, 0.1668, 0.5], ["O", "4i", 0.2089, 0, 0.6897], ["O", "8j", 0.2215, 0.3427, 0.6727]], "relaxed_in": "r²SCAN+U (U = 2.4 eV on Ni)", "starting_structure": "a calculated one, made by putting other elements into a structure from the Materials Project or the Crystallography Open Database and relaxing it with the learned potential PET-OMat"}, "ground_state": {"method": "r²SCAN+U", "program": "dft", "energy_above_hull_meV_per_atom": 54, "band_gap_eV": 0.0, "magnetic_order": "ferromagnetic", "kind_of_order_is_decided_in_this_method": false}, "notes_on_the_results": {"notes": ["Both edges belong to the majority spin.", "The structure was relaxed as a metal's, since r²SCAN+U leaves it no gap.", "The remaining notes are on the crystal's structure and ground state.", "The magnetic order is undecided, since the lowest states are too close to rank with confidence.", "The gap depends on the order: in r²SCAN+U and on the same k-points, another state, with opposed spins and no net moment, has a gap of 0.40 eV.", "The crystal comes out as a metal with its U, which suits insulators: a U favours moments, and an order of charges or orbitals that would open a gap can be missed."]}, "run_times": {"this_property": ["HSE06 single point with band energies, 4 runs (10 atoms, 108 k-points, spin-polarised): from 54 s (bands at 11 k-points) to 79 s (bands at 10 k-points) on 16 vCPUs (AMD EPYC), summing to 4.2 min."]}}